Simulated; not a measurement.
{"formula": "K2LiPaTe4", "space_group": "P2/m", "property": "electric field gradients and quadrupole couplings", "method": {"name": "r²SCAN+rVV10", "program": "dft", "known_error": "In our tests on 74 crystals, 83 quadrupole couplings of various elements lay typically 10% from the measured ones, and within 25% four times in five, though small ones can be far off."}, "notes": ["The gradients are for atoms at rest. Vzz is the tensor's principal value of largest size. A coupling is the size of eQVzz/h, for the isotope's tabulated quadrupole moment Q (Stone, IAEA, INDC(NDS)-0833, 2021). A site's number counts its element's sites in the structure's order. The gradients are calculated with harder PAW data than usual, which can change the gradients at elements other than Pa by about a tenth.", "Spin–orbit coupling is left out, which can move the gradients at and beside Pa and Te. In our tests it moved some heavy elements' by next to nothing, and Bi's in Bi₂Se₃ by over half.", "The remaining notes are on the crystal's structure and ground state.", "Few compounds of Pa have been made, so a missing competing phase is likelier than usual.", "Without spin–orbit coupling, a narrow gap in r²SCAN+rVV10 of a compound of Sb, Te, Hg or Tl can be too wide as well as too narrow.", "With spin–orbit coupling a gap in r²SCAN+rVV10 is usually too narrow, so it needn't be nearer the real one than the gap without."], "caution": "Some of these results are doubtful; see the notes after them.", "values": {"sites": {"K1": {"Vzz_1e21_V_per_m2": -1.01, "asymmetry": 0.28, "isotope": "39K", "quadrupole_coupling_size_MHz": 1.47, "highest_NQR_line_MHz": 0.743}, "K2": {"Vzz_1e21_V_per_m2": -1.15, "asymmetry": 0.49, "isotope": "39K", "quadrupole_coupling_size_MHz": 1.68, "highest_NQR_line_MHz": 0.871}, "Li": {"Vzz_1e21_V_per_m2": 0.01, "asymmetry": 0.27, "isotope": "7Li", "quadrupole_coupling_size_MHz": 0.0094, "highest_NQR_line_MHz": 0.0048}, "Pa": {"Vzz_1e21_V_per_m2": -23.0, "asymmetry": 0.52, "Vzz_axis": "towards a neighbouring Te"}, "Te1": {"Vzz_1e21_V_per_m2": 3.17, "asymmetry": 0.92}, "Te2": {"Vzz_1e21_V_per_m2": -7.69, "asymmetry": 0.14}}}, "structure": {"cell": {"a": 7.554, "b": 4.533, "c": 8.391, "beta": 107.61}, "sites": [["K", "1a", 0, 0, 0], ["K", "1e", 0.5, 0.5, 0], ["Li", "1f", 0, 0.5, 0.5], ["Pa", "1g", 0.5, 0, 0.5], ["Te", "2m", 0.2476, 0, 0.7044], ["Te", "2n", 0.2671, 0.5, 0.2944]], "relaxed_in": "r²SCAN+rVV10", "starting_structure": "a calculated one from the Alexandria database"}, "ground_state": {"method": "r²SCAN+rVV10", "program": "dft", "energy_above_hull_meV_per_atom": 31, "magnetic_order": "none"}, "notes_on_the_results": {"notes": ["Where the asymmetry is near 1, Vzz's sign and axis say little."]}, "run_times": {"this_property": ["r²SCAN+rVV10 single point with electric field gradients (8 atoms, 140 k-points, 800 eV cutoff): 2.4 min on 4 vCPUs (Intel Xeon)."]}}